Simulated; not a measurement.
{"formula": "Ta5Nb", "space_group": "Cmmm", "property": "plasma frequency and Fermi velocity", "method": {"name": "r²SCAN", "program": "The DFT code and BoltzTraP2 26.3.1", "known_error": "In our tests on 28 metals, its plasma frequencies missed the measured ones by 13% in the median and were mostly too high, most of all in the magnets Fe and FeSn, at 1.7 and 2.6 times the measured."}, "notes": ["BoltzTraP2 interpolated the bands from 5900 irreducible k-points. The sums over the Fermi surface are at 300 K, without spin–orbit coupling. The plasma frequency is Drude's, unscreened. All electrons are taken to have one mean free path λ, which isn't calculated. Correlations that make electrons heavier are left out."], "structure": {"cell": {"a": 4.671, "b": 9.904, "c": 4.683}, "sites": [["Ta", "2a", 0, 0, 0], ["Ta", "4i", 0, 0.3329, 0], ["Ta", "4j", 0, 0.1649, 0.5], ["Nb", "2c", 0.5, 0, 0.5]], "relaxed_in": "r²SCAN", "starting_structure": "a calculated one from the Alexandria database"}, "values": {"plasma_frequency_eV": 8.02, "rms_fermi_velocity_1e5_m_per_s": 5.94, "resistivity_times_mean_free_path_1e-16_ohm_m2": 4.77, "lowest_plasma_frequency_eV": 7.51, "highest_plasma_frequency_eV": 8.31, "resistivity_times_mean_free_path_along_best_axis_1e-16_ohm_m2": 4.39, "resistivity_times_mean_free_path_along_worst_axis_1e-16_ohm_m2": 5.51}, "ground_state": {"method": "r²SCAN", "program": "dft", "energy_above_hull_meV_per_atom": 10, "magnetic_order": "none"}, "notes_on_the_results": {"notes": ["The plasma frequency is 8.31 eV along c, 8.21 along a and 7.51 along b, with a root mean square of 8.02. On their own k-mesh, these sums have 1.26 states per eV and atom at the Fermi level.", "The resistivity times λ is 4.39 × 10⁻¹⁶ Ω m² along c, 4.55 along a and 5.51 along b, with a harmonic mean of 4.77."]}, "run_times": {"this_property": ["r²SCAN single point with band energies (6 atoms, 400 k-points, bands at 125 k-points): 13 s on 4 vCPUs (AMD EPYC).", "r²SCAN single point with band energies, 10 runs (6 atoms, 400 k-points): from 9 s (bands at 320 k-points) to 21 s (bands at 1,967 k-points) on 16 vCPUs (AMD EPYC), summing to 2.3 min.", "BoltzTraP2, band interpolation and Boltzmann transport, 4 runs (6 atoms, 8 bands): from 12 s (125 irreducible k-points) to 41 s (2,100 irreducible k-points) on 4 vCPUs (AMD EPYC), summing to 80 s.", "BoltzTraP2, band interpolation and Boltzmann transport (6 atoms, 8 bands, 5,900 irreducible k-points): 2.3 min on 32 vCPUs (AMD EPYC).", "Together these used 1.9 vCPU-hours."]}}